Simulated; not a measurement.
{"formula": "Cd2TeS", "space_group": "P3m1", "property": "spin–orbit splittings at the band edges", "method": {"name": "r²SCAN with spin–orbit coupling", "program": "dft", "known_error": "In our tests on 11 semiconductors with no atom heavier than tellurium, r²SCAN's split-off energies were typically 5% under the measured ones (in Carrier and Wei, arXiv:cond-mat/0403409), while its gaps are usually too narrow, and its spin splittings have had only one test against measurement (Sakano et al., arXiv:1205.3005)."}, "notes": ["The bands, and so the gap, were made self-consistent with spin–orbit coupling, with no atom moved.", "The remaining notes are on the crystal's structure and ground state.", "The ground state's two gaps alone don't show whether spin–orbit coupling has inverted the bands.", "With spin–orbit coupling a gap in r²SCAN+rVV10 is usually too narrow, unless the bands are inverted, so it needn't be nearer the real one than the gap without."], "caution": "Some of these results are doubtful; see the notes after them.", "values": {"r²SCAN_gap_without_the_coupling_eV": 0.49, "r²SCAN_gap_with_the_coupling_eV": 0.23, "valence_top_at": "Γ", "conduction_bottom_at": "Γ", "valence_spin_splitting_meV": 0, "valence_spin_splitting_coefficient_α_eV_Å": "under 0.05", "conduction_spin_splitting_meV": 0, "conduction_spin_splitting_coefficient_α_eV_Å": 0.2}, "structure": {"cell": {"a": 4.366, "c": 7.169}, "sites": [["Cd", "1a", 0, 0, 0], ["Cd", "1b", "1/3", "2/3", 0.447], ["Te", "1a", 0, 0, 0.6059], ["S", "1b", "1/3", "2/3", 0.0943]], "relaxed_in": "r²SCAN+rVV10", "starting_structure": "a calculated one from the Materials Project"}, "ground_state": {"method": "r²SCAN+rVV10", "program": "dft", "energy_above_hull_meV_per_atom": 52, "magnetic_order": "none"}, "notes_on_the_results": {"notes": ["In so narrow a gap the coupling may have inverted the bands, which this calculation doesn't check.", "r²SCAN's gap with the coupling, 0.23 eV, is well under HSE06's with spin–orbit coupling, 0.60, which can make the spin splittings many times too large.", "Without the coupling, neither edge is a threefold level that lies clear of the other bands, so no split-off energy is given.", "Spins at the valence edge: the band's two branches lie within 1 meV of each other. Near Γ they have no splitting that is linear in k, or one with a coefficient under 0.05 eV Å.", "Spins at the conduction edge: the band's two branches lie within 1 meV of each other. Near Γ they part by 2αk, with a linear coefficient α of 0.20 eV Å across [0 0 1] and next to nothing along it. The spins circle round the point at right angles to k, in Rashba's pattern. Their component along any one axis makes up at most 50% of their squared length, with each direction of k weighted by its splitting squared. Rashba's pattern makes up 100% of the spins' squared length, with the same weights.", "The remaining notes are on the crystal's structure and ground state.", "Another structure of this formula, one from Alexandria in space group I-42d, lies 33 meV per atom below the crystal.", "In r²SCAN+rVV10, a gap as narrow as this crystal's is often half the real one, or less."]}, "run_times": {"this_property": ["r²SCAN single point, 2 runs (4 atoms): 6 s (108 k-points) and 10 s (450 k-points) on 4 vCPUs (AMD EPYC).", "r²SCAN single point with band energies, 2 runs (4 atoms, 240 k-points): 6 s (bands at 3 k-points) and 16 s (bands at 139 k-points) on 4 vCPUs (AMD EPYC).", "r²SCAN+SOC single point with band energies (4 atoms, 144 k-points, with a search for the band edges over many further k-points): 10 s on 16 vCPUs (AMD EPYC).", "Together these used 5.2 vCPU-minutes."]}}